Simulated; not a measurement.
{"formula": "EuGdAlO4", "space_group": "I4mm", "property": "band gap", "method": {"name": "HSE06, without phonons or spin–orbit coupling", "program": "our DFT code", "known_error": "In our tests on three rock-salt chalcogenides of divalent europium, HSE06's gap was 1 to 1.5 eV narrower than the measured one, and we have no test on its other compounds."}, "notes": ["The least direct gap is taken within one spin.", "With divalent europium this gap depends on the code: VASP's is usually about 0.3 eV narrower than our DFT code's.", "HSE06 with spin–orbit coupling isn't set up here for magnets.", "Coordinates of k are in the reciprocal axes of the conventional cell.", "The remaining notes are on the crystal's structure and ground state.", "r²SCAN can make the volume of a compound of divalent Eu 5% too small.", "r²SCAN can choose the wrong magnetic order in a metal."], "caution": "The crystal's structure or ground state is in some doubt; see the notes after the results.", "structure": {"cell": {"a": 3.702, "c": 12.161}, "sites": [["Eu", "2a", 0, 0, 0], ["Gd", "2a", 0, 0, 0.2866], ["Al", "2a", 0, 0, 0.6431], ["O", "2a", 0, 0, 0.4775], ["O", "2a", 0, 0, 0.8062], ["O", "4b", 0, 0.5, 0.1508]], "relaxed_in": "r²SCAN", "starting_structure": "a calculated one, made by putting other elements into a structure from the Materials Project or the Crystallography Open Database and relaxing it with the learned potential PET-OMat"}, "values": {"band_gap_eV": 1.13, "gap_type": "between opposite spins", "valence_top_at": "Γ", "conduction_bottom_at": "zone-boundary point k = (0, 0, 1)", "least_direct_gap_eV": 1.22, "least_direct_gap_at": "zone-boundary point k = (0, 0, 1)", "band_gap_with_spin_orbit_eV": null}, "ground_state": {"method": "r²SCAN", "program": "our DFT code", "energy_above_hull_meV_per_atom": 6, "band_gap_eV": 0.0, "magnetic_order": "ferrimagnetic", "kind_of_order_is_decided_in_this_method": false}, "notes_on_the_results": {"notes": ["The valence top is in the spin of the negative moments, and the conduction bottom in the other.", "The structure was relaxed as a metal's, since r²SCAN leaves it no gap.", "The remaining notes are on the crystal's structure and ground state.", "r²SCAN puts europium's filled 4f states too high, which often closes a gap, and then makes its magnetic order unreliable. In that functional the crystal's electrons nearly fill whole bands, so the real one may well be a semiconductor."]}, "run_times": {"this_property": ["Our DFT code, HSE06 single point with band energies (7 atoms, 243 k-points, bands at 4 k-points, spin-polarised): 51 s on 16 vCPUs (AMD EPYC)."]}}